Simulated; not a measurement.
{"formula": "Ca2MnIr2", "space_group": "C2/c", "property": "plasma frequency and Fermi velocity", "method": {"name": "r²SCAN", "program": "The DFT code and BoltzTraP2 26.3.1", "known_error": "In our tests on 28 metals, its plasma frequencies missed the measured ones by 13% in the median and were mostly too high, most of all in the magnets Fe and FeSn, at 1.7 and 2.6 times the measured."}, "notes": ["BoltzTraP2 interpolated the bands from 774 irreducible k-points. The sums over the Fermi surface are at 300 K, without spin–orbit coupling. The plasma frequency is Drude's, unscreened. All electrons are taken to have one mean free path λ, which isn't calculated. Correlations that make electrons heavier are left out.", "These are the figures of the magnetic order that is given, and can change much with that order.", "The remaining notes are on the crystal's structure and ground state.", "r²SCAN can give a metal moments that are too large, or that the real one lacks, and can choose the wrong order."], "values": {"plasma_frequency_eV": 2.29, "rms_fermi_velocity_1e5_m_per_s": 2.36, "resistivity_times_mean_free_path_1e-16_ohm_m2": 27.3, "lowest_plasma_frequency_eV": 0.85, "highest_plasma_frequency_eV": 2.94, "resistivity_times_mean_free_path_along_best_axis_1e-16_ohm_m2": 18.4, "resistivity_times_mean_free_path_along_worst_axis_1e-16_ohm_m2": 121, "spin_polarisation_of_current_percent": 13}, "structure": {"cell": {"a": 9.603, "b": 5.714, "c": 7.775, "beta": 101.87}, "sites": [["Ca", "8f", 0.1493, 0.1335, 0.1471], ["Mn", "4e", 0, 0.5915, 0.25], ["Ir", "8f", 0.1336, 0.3576, 0.5032]], "relaxed_in": "r²SCAN", "starting_structure": "a calculated one from the Alexandria database"}, "ground_state": {"method": "r²SCAN", "program": "dft", "energy_above_hull_meV_per_atom": 0, "magnetic_order": "ferrimagnetic"}, "notes_on_the_results": {"notes": ["The plasma frequency is 2.94 eV along a, 2.53 along b and 0.85 normal to the ab plane, with a root mean square of 2.29.", "The resistivity times λ is 18.4 × 10⁻¹⁶ Ω m² along a, 21.1 along b and 121 normal to the ab plane, with a harmonic mean of 27.3.", "The mean plasma frequency is 1.72 eV for the majority spin and 1.51 eV for the minority spin, which add in squares. In these sums the two spins have 0.23 and 0.53 states per eV and atom, with root-mean-square velocities of 3.22 and 1.86 × 10⁵ m/s. With one relaxation time, the current's spin polarisation is 13%, in favour of the majority spin."]}, "run_times": {"this_property": ["r²SCAN single point with band energies, 6 runs (10 atoms, 480 k-points, spin-polarised): from 62 s (bands at 320 k-points) to 2.5 min (bands at 387 k-points) on 16 vCPUs, summing to 11 min.", "BoltzTraP2, band interpolation and Boltzmann transport, 3 runs (10 atoms, 14 bands): from 4 s (113 irreducible k-points) to 7 s (774 irreducible k-points) on 4 vCPUs (AMD EPYC), summing to 15 s.", "Together these used 3.0 vCPU-hours."]}}